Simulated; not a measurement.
{"formula": "Mn6Co5Zn", "space_group": "Cmmm", "property": "magnetocrystalline anisotropy and orbital moments", "method": {"name": "r²SCAN with spin–orbit coupling, in the projected form, by second variation, summed by tetrahedra, without the spins' canting", "program": "dft", "known_error": "On 20 ferromagnetic metals in our tests, given their measured structures and orders, it had the measured easy direction for 16 and the anisotropy constant within a factor of two for 10, but another order can reverse its sign. r²SCAN has no unique form for spins that can tilt. On 60 random magnets with small cells, in the DFT code but with smearing, older PAW data and coarser k-meshes, the spin–orbit part in its multicollinear form, which we trust less, differed from the projected form's by a median of 21%, and had the other sign for 6."}, "notes": ["These values belong to the calculated collinear order, which may well not be the real one, and another order would have others.", "The anisotropy field is 2K/M, the magnetic hardness is √(K/μ₀M²), and the bound on the energy product is for a coercivity as large as that field.", "The anisotropy is for 0 K, and includes the dipolar energy. We haven't tested the orbital moments against measurements.", "An element's sites are numbered as they come in the structure.", "The remaining notes are on the crystal's structure and ground state.", "r²SCAN puts the magnetic metals Cr, Fe and Co too low in energy beside many of their compounds, so one that has been made can seem unstable, most of all where that element is among its competing phases.", "r²SCAN can give a metal moments that are too large, or that the real one lacks, and can choose the wrong order.", "r²SCAN's large moments on Mn made several metals' volumes over 5% too large in our tests."], "values": {"anisotropy_constant_MJ_per_m3": 0.16, "anisotropy_energy_meV_per_magnetic_atom": 0.013, "easy_axis": "c", "hard_axis": "b", "direction_is_clear_of_the_k_point_error": true, "anisotropy_field_T": 0.19, "magnetic_hardness_parameter": 0.21, "bound_on_the_energy_product_kJ_per_m3": 292, "spin_magnetisation_T": 2.14, "orbital_moments_μB": {"spins along c": {"Mn1": 0.012, "Mn2": 0.011, "Co1": 0.047, "Co2": 0.039, "Co3": 0.046, "Zn": -0.004}, "spins along a": {"Mn1": 0.012, "Mn2": 0.011, "Co1": 0.055, "Co2": 0.04, "Co3": 0.047, "Zn": -0.004}}}, "structure": {"cell": {"a": 4.094, "b": 12.283, "c": 5.822}, "sites": [["Mn", "4k", 0, 0, 0.2348], ["Mn", "8n", 0, 0.3276, 0.2442], ["Co", "2b", 0.5, 0, 0], ["Co", "4i", 0, 0.1654, 0], ["Co", "4j", 0, 0.1643, 0.5], ["Zn", "2c", 0.5, 0, 0.5]], "relaxed_in": "r²SCAN", "starting_structure": "a calculated one from the Alexandria database"}, "ground_state": {"method": "r²SCAN", "program": "dft", "energy_above_hull_meV_per_atom": 51, "magnetic_order": "ferromagnetic"}, "notes_on_the_results": {"notes": ["Spin–orbit coupling is added to the collinear state by second variation. In r²SCAN the spin moments within atomic spheres are Mn1 3.33, Mn2 3.31, Co1 1.61, Co2 1.45, Co3 1.50, Zn −0.08 μB. The magnetic atoms are taken to be those of Mn1, Mn2, Co1, Co2 and Co3.", "The easiest direction is c. Spins along a cost 0.0133 meV per magnetic atom more, and along b, the hardest, 0.0183. The barrier between the first two is K = 0.160 MJ/m³, to within about 0.024 from the k-points and how they are summed.", "In meV per magnetic atom, the energy along a less that along c is made of +0.0107 from spin–orbit coupling in second variation with smearing, +0.0040 from removing the smearing and −0.0014 from the dipolar fields between the atoms (without a sample's shape). Half the change in each element's spin–orbit energy is Mn +0.0047, Co +0.0054, Zn +0.0009. That splits what two elements cause together equally between them, and would add up to the first part if second order were exact.", "Orbital moments are means over a site's atoms, projected on orthogonalised (Löwdin) atomic orbitals, in second variation, and positive where parallel to the atom's spin.", "The dipolar part is summed over the spin density of the run without spin–orbit coupling. It leaves out each atom's field on itself, taking an atom to be all the points that lie nearest to it.", "In its projected form, r²SCAN sees the spin density only along the direction that is being tested, so a tilt of the spins away from that direction has no exchange field. Symmetry lets the spins cant when they lie along some of these directions. The projected form leaves out the energy of that canting, which can exceed the whole anisotropy, and reverse its sign.", "The finest k-mesh has 2,592 points. The directions' energies are summed on it by tetrahedra, which have no smearing but converge more slowly with the k-mesh. The density, the spin and orbital moments and the elements' shares have a Gaussian smearing of 0.1 eV. The PAW data and the cutoff, of 561 eV, are the defaults of the DFT code."]}, "run_times": {"this_property": ["r²SCAN single point (12 atoms, 324 k-points, spin-polarised): 30 s on 8 vCPUs (Intel Xeon).", "NumPy and SciPy, dipolar sum over the spin density: 6 s on 8 vCPUs (Intel Xeon).", "r²SCAN single point with force-theorem magnetic anisotropy, continued from the converged state (12 atoms, 324 k-points, 2,592-point k-mesh for the non-self-consistent bands, spin-polarised): 5.3 min on 8 vCPUs (Intel Xeon).", "Together these used 47 vCPU-minutes."]}}